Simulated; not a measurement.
{"formula": "W2Mn3Si", "space_group": "P6_3/mmc", "property": "altermagnetism and spin splitting", "method": {"name": "r²SCAN", "program": "dft", "known_error": "Its classing of a given order agreed with a second analysis for all 137 antiferromagnets in our tests, so it is as sure as the calculated order and structure."}, "notes": ["The values leave out spin–orbit coupling.", "The remaining notes are on the crystal's structure and ground state.", "r²SCAN can give a metal moments that are too large, or that the real one lacks, and can choose the wrong order."], "values": {"is_altermagnet": false, "largest_spin_moment_within_a_sphere_μB": 1.9, "best_other_order_less_best_altermagnet_meV_per_magnetic_atom": -84}, "structure": {"cell": {"a": 4.759, "c": 7.762}, "sites": [["W", "4f", "1/3", "2/3", 0.0624], ["Mn", "6h", 0.8294, 0.6588, 0.25], ["Si", "2a", 0, 0, 0]], "relaxed_in": "r²SCAN", "starting_structure": "a calculated one from the Materials Project"}, "ground_state": {"method": "r²SCAN", "program": "dft", "energy_above_hull_meV_per_atom": 48, "magnetic_order": "antiferromagnetic"}, "notes_on_the_results": {"notes": ["In the calculated order, spins are parallel out to 2.44 Å, and opposed in half of the Mn–Mn pairs at 4.12 Å and in all at 4.74 Å. The real crystal's pattern can be another.", "It isn't an altermagnet, since an inversion takes one spin's atoms to the other's, which makes the two spins' bands the same at every k-point. Of the orders that were searched, the best altermagnet lies 84 meV per Mn higher. That compares the best order of each sort on the structure and k-points of the search's rougher runs, and so leaves out what each gains by relaxing."]}}